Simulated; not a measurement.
{"formula": "Ti3MnFe4", "space_group": "P4/mmm", "property": "plasma frequency and Fermi velocity", "method": {"name": "r²SCAN", "program": "The DFT code and BoltzTraP2 26.3.1", "known_error": "In our tests on 28 metals, its plasma frequencies missed the measured ones by 13% in the median and were mostly too high, most of all in the magnets Fe and FeSn, at 1.7 and 2.6 times the measured."}, "notes": ["BoltzTraP2 interpolated the bands from 459 irreducible k-points. The sums over the Fermi surface are at 300 K, without spin–orbit coupling. The plasma frequency is Drude's, unscreened. All electrons are taken to have one mean free path λ, which isn't calculated. Correlations that make electrons heavier are left out.", "These are the figures of the magnetic order that is given, and can change much with that order.", "The remaining notes are on the crystal's structure and ground state.", "r²SCAN puts the magnetic metals Cr, Fe and Co too low in energy beside many of their compounds, so one that has been made can seem unstable, most of all where that element is among its competing phases.", "r²SCAN can give a metal moments that are too large, or that the real one lacks, and can choose the wrong order."], "caution": "The crystal's structure or ground state is in some doubt; see the notes after the results.", "structure": {"cell": {"a": 3.083, "c": 11.391}, "sites": [["Ti", "1a", 0, 0, 0], ["Ti", "2g", 0, 0, 0.2565], ["Mn", "1b", 0, 0, 0.5], ["Fe", "2h", 0.5, 0.5, 0.1292], ["Fe", "2h", 0.5, 0.5, 0.3857]], "relaxed_in": "r²SCAN", "starting_structure": "a calculated one from the Alexandria database"}, "values": {"plasma_frequency_eV": 3.85, "rms_fermi_velocity_1e5_m_per_s": 3.59, "resistivity_times_mean_free_path_1e-16_ohm_m2": 14.1, "lowest_plasma_frequency_eV": 3.1, "highest_plasma_frequency_eV": 4.18, "resistivity_times_mean_free_path_along_best_axis_1e-16_ohm_m2": 12.4, "resistivity_times_mean_free_path_along_worst_axis_1e-16_ohm_m2": 19.4, "spin_polarisation_of_current_percent": 10}, "ground_state": {"method": "r²SCAN", "program": "dft", "energy_above_hull_meV_per_atom": 108, "magnetic_order": "ferrimagnetic", "kind_of_order_is_decided_in_this_method": false}, "notes_on_the_results": {"notes": ["The plasma frequency is 4.18 eV in the ab plane and 3.10 along c, with a root mean square of 3.85.", "The resistivity times λ is 12.4 × 10⁻¹⁶ Ω m² in the ab plane and 19.4 along c, with a harmonic mean of 14.1.", "The mean plasma frequency is 2.85 eV for the majority spin and 2.59 eV for the minority spin, which add in squares. In these sums the two spins have 0.21 and 0.38 states per eV and atom, with root-mean-square velocities of 4.45 and 3.01 × 10⁵ m/s. With one relaxation time, the current's spin polarisation is 10%, in favour of the majority spin.", "The remaining notes are on the crystal's structure and ground state.", "The magnetic order is undecided, since the lowest states are too close to rank with confidence."]}, "run_times": {"this_property": ["r²SCAN single point with band energies, 5 runs (8 atoms, 768 k-points, spin-polarised): from 10 s (bands at 84 k-points) to 41 s (bands at 320 k-points) on 16 vCPUs, summing to 97 s.", "BoltzTraP2, band interpolation and Boltzmann transport, 3 runs (8 atoms, 19 bands): from 7 s (180 irreducible k-points) to 10 s (459 irreducible k-points) on 4 vCPUs (AMD EPYC), summing to 25 s.", "Together these used 28 vCPU-minutes."]}}